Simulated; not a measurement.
{"formula": "MgCoO(PO4)", "space_group": "P-1", "property": "effective masses", "method": {"name": "r²SCAN+U without spin–orbit coupling or phonons, as the bare bands' conductivity masses, averaged over each edge's carriers at 300 K", "program": "The DFT code and BoltzTraP2 26.3.1"}, "notes": ["A carrier's mass is the harmonic mean over directions.", "The distance to the next band is the least at one k-point, among the states within 0.1 eV of the edge.", "A density-of-states mass is that of one band with both spins which would hold as many carriers.", "The moments are held in their order, which a real crystal may have lost at 300 K. Another order, even of nearly the same energy, can halve or double a heavy mass.", "Values are capped at 50 mₑ. A heavier mass is only rough, and the interpolation's noise can make it far too light.", "These masses can depend strongly on the U, and with the same U two codes differed by a quarter in one of our tests. Real carriers in such a crystal may hop as small polarons, which are left out.", "Coordinates of k are in the reciprocal axes of the conventional cell.", "The remaining notes are on the crystal's structure and ground state.", "In our tests on oxides, the gap in r²SCAN with a U missed measured ones by 0.5 eV on average, and was about as often too wide as too narrow.", "r²SCAN+U can choose the wrong magnetic order, or give one to a crystal that really has none."], "caution": "Some of these results are doubtful; see the notes after them.", "structure": {"cell": {"a": 5.253, "b": 5.473, "c": 6.73, "alpha": 106.04, "beta": 106.29, "gamma": 97.57}, "sites": [["Mg", "2i", 0.2485, 0.6224, 0.2336], ["Co", "1a", 0, 0, 0], ["Co", "1b", 0, 0, 0.5], ["P", "2i", 0.3301, 0.6104, 0.7439], ["O", "2i", 0.0891, 0.9346, 0.2536], ["O", "2i", 0.1396, 0.6445, 0.8865], ["O", "2i", 0.2363, 0.7229, 0.5579], ["O", "2i", 0.3327, 0.3185, 0.6534], ["O", "2i", 0.3704, 0.2726, 0.1142]], "relaxed_in": "r²SCAN+U (U = 2.3 eV on Co)", "starting_structure": "a calculated one from the Alexandria database"}, "values": {"electron_mass_mₑ": 6.5, "electron_masses_by_direction_mₑ": {"along c": 2.3, "normal to the ac plane": "over 50", "at 12° from the normal to the bc plane": "over 50"}, "electron_density_of_states_mass_mₑ": 7.3, "effective_density_of_conduction_states_at_300_K_per_cm3": 5e+20, "conduction_bottom_at": "zone-boundary point k = (0, 0, 0.5)", "distance_to_the_next_conduction_band_of_its_spin_eV": 0.04, "distance_to_the_conduction_bottom_of_the_other_spin_eV": 0.08, "hole_mass_mₑ": 1.2, "hole_masses_by_direction_mₑ": {"at 2° from c": 0.5, "at 26° from [110]": 2.1, "at 2° from [1−10]": 10}, "hole_density_of_states_mass_mₑ": 1.2, "effective_density_of_valence_states_at_300_K_per_cm3": 3.4e+19, "valence_top_at": "zone-boundary point k = (0.5, 0.5, −0.5)", "distance_to_the_next_valence_band_of_its_spin_eV": 0.67, "distance_to_the_valence_top_of_the_other_spin_eV": 0.2}, "ground_state": {"method": "r²SCAN+U", "program": "dft", "energy_above_hull_meV_per_atom": 61, "magnetic_order": "ferrimagnetic", "kind_of_order_is_decided_in_this_method": false}, "notes_on_the_results": {"notes": ["Electrons, whose edge lies at the zone-boundary point k = (0, 0, 0.5): 2.30 mₑ along c, 56 normal to the ac plane and 160 at 12° from the normal to the bc plane, with a harmonic mean of 6.52. Their density-of-states mass, that of one band with both spins which would hold as many carriers as all their valleys do, is 7.31 mₑ. At the edge's own wavevector, the next band of its spin lies 0.12 eV higher. Among the states within 0.1 eV of the edge, that vertical distance falls to about 0.04 eV. The other spin's edge lies about 0.08 eV higher.", "The gap of these bands, 1.59 eV, is well under HSE06's, 2.98, but HSE06 can overstate the gaps of such compounds, so either may be the nearer.", "The remaining notes are on the crystal's structure and ground state.", "Its opposed Co moments are equal, as in an antiferromagnet, and it counts as ferrimagnetic only because no symmetry relates their sites."], "on_the_method": {"known_error": "We have no test on magnets or on bands as narrow as its electrons', whose masses depend strongly on the functional and the U, and whose real carriers often hop as small polarons."}}, "run_times": {"this_property": ["r²SCAN+U single point with band energies, 5 runs (16 atoms, 280 k-points, spin-polarised): from 29 s (bands at 271 k-points) to 48 s (bands at 320 k-points) on 16 vCPUs (AMD EPYC), summing to 3.2 min.", "BoltzTraP2, band interpolation and Boltzmann transport (16 atoms, 6 bands, 700 irreducible k-points): 13 s on 4 vCPUs (AMD EPYC).", "Together these used 52 vCPU-minutes."]}}